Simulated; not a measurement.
{"formula": "Pr3RuCl3", "space_group": "Pnma", "property": "Mössbauer parameters", "of": {"nucleus": "99Ru"}, "method": {"name": "r²SCAN+rVV10", "program": "our DFT code", "known_error": "In our tests its isomer shifts missed 11 measured ones by 0.06 mm/s on average, of a range of 1.9."}, "notes": ["The parameters are for atoms at rest. Velocities are for the γ ray of 89.4 keV. The coupling is eQVzz, for the excited level's tabulated quadrupole moment Q of +231 mb (Stone, IAEA, INDC(NDS)-0833, 2021).", "The hyperfine field rests on the calculated magnetic order, leaves out its orbital and dipolar parts, which can be as large, and isn't given as a value. In our tests on two oxides, with parallel spins, it was 0.9 and 2.9 times the measured one.", "The isomer shift is against Ru metal, from the density at the nucleus by a straight line that is fitted to the measured shifts of 11 sites. Four of those are complex ions, which we calculated in salts of our own choice. We haven't compared this nucleus's calculated couplings with measured ones. Any hyperfine field from the 4f moments of Pr is left out.", "The gradients are those of the magnetic state, whose order, uneven filling of the orbitals or slight distortion can give a site a gradient or an asymmetry that the structure's symmetry forbids.", "The remaining notes are on the crystal's structure and ground state.", "Pr is calculated as trivalent, with its 4f electrons held in the core, so their moment and levels are left out. Its PAW file is pslibrary's, regenerated with an added f projector that was set by agreement with VASP.", "Without a U, r²SCAN+rVV10 can turn an insulating oxide or halide with moments into a metal.", "r²SCAN+rVV10 can give a metal moments that are too large, or that the real one lacks, and can choose the wrong order."], "caution": "The crystal's structure or ground state is in some doubt; see the notes after the results.", "structure": {"cell": {"a": 14.256, "b": 4.017, "c": 12.405}, "sites": [["Pr", "4c", 0.0906, 0.25, 0.1608], ["Pr", "4c", 0.0988, 0.25, 0.673], ["Pr", "4c", 0.3526, 0.25, 0.9129], ["Ru", "4c", 0.0145, 0.25, 0.4034], ["Cl", "4c", 0.0482, 0.25, 0.902], ["Cl", "4c", 0.2661, 0.25, 0.28], ["Cl", "4c", 0.283, 0.25, 0.5556]], "relaxed_in": "r²SCAN+rVV10", "starting_structure": "a measured one from the Crystallography Open Database"}, "values": {"sites": {"Ru": {"isomer_shift_mm_per_s": 0.18, "quadrupole_coupling_mm_per_s": -1.58, "Vzz_1e21_V_per_m2": -20.3, "asymmetry": 0.1, "Vzz_axis": "at 81° to its shortest bond (to Pr)", "contact_hyperfine_field_T": null}}}, "ground_state": {"method": "r²SCAN+rVV10", "program": "our DFT code", "energy_above_hull_meV_per_atom": 0, "magnetic_order_without_4f_moments": "ferromagnetic", "kind_of_order_is_decided_in_this_method": false}, "notes_on_the_results": {"notes": ["At Ru the calculation gives a contact hyperfine field of −2.5 T, counted as positive along the crystal's net spin moment.", "By Löwdin's projections, Ru's d orbitals hold 7.51 electrons, and dxy + dx²−y² − (dxz + dyz)/2 − dz² is +0.14, with z along the axis of Vzz. These counts move charge from anions to cations, so they compare only between sites with like neighbours, and to about 0.03 electron. A positive imbalance makes Vzz more positive, but uneven p orbitals, which aren't counted, often outweigh it.", "The remaining notes are on the crystal's structure and ground state.", "Learned potentials relaxed some other structures of this formula and put them higher, and DFT didn't calculate them, so one may still be lower.", "The magnetic order is undecided, since a rougher run with opposed spins, which are slight within the atomic spheres, ended near or below parallel spins and wasn't followed up."]}, "run_times": {"this_property": ["Our DFT code, r²SCAN+rVV10 single point with electric field gradients, 2 runs (28 atoms, spin-polarised): 1.9 min (84 k-points) and 2.5 min (162 k-points) on 16 vCPUs (AMD EPYC).", "Our DFT code, r²SCAN+rVV10 single point (28 atoms, 132 k-points, spin-polarised): 3.3 min on 16 vCPUs (AMD EPYC).", "Together these used 2.0 vCPU-hours."]}}